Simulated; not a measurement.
{"material": "amorphous SiO₂/largely crystalline HfO₂ with an oxide layer of 50% Gd and 50% Tm", "family": "dipole layers between amorphous silica and largely crystalline hafnia", "design": {"dopant": "Tm", "codopant": "Gd", "share": 50}, "added_cations_1e14_per_cm2": {"Gd": 3.63, "Tm": 3.63}, "method": "Learned potentials made this structure. NEP89 quenched the two films, and PET-MAD relaxed them, and then, with every mass set to 25 u, melted the middle of the stack at 5000 K, held it at 3200 K for 4.5 ps, cooled it to 1400 K in 9 ps and then to 100 K, and relaxed it. r²SCAN in VASP at 420 eV (PAW, Γ point, dipole correction) then relaxed it for up to 12 steps, towards 0.12 eV/Å. Atoms tagged 0 stayed where the potentials put them, and those tagged 2 moved as one body. A threshold shift is the vacuum step of a blank, which is the same stack with a layer of HfO₂, less this stack's. The learned potential is poor for open 4f shells, so it melted Y in place of Gd, and only the DFT relaxation tells the two apart. There Gd is trivalent, with its 4f electrons held in the core, so their levels are left out of the gap. The learned potential is poor for open 4f shells, so it melted Lu in place of Tm, and only the DFT relaxation tells the two apart. There Tm is trivalent, with its 4f electrons held in the core, so their levels are left out of the gap. Our DFT code has no PAW file of Eu, Gd or Yb with 4f in the core, so VASP calculated these cells. The undoped ones are our DFT code's.", "check_against_measurements": "This method missed its check: for six elements, differences between mean shifts were 0.32 V off, where 0.25 was allowed and predicting no change gives 0.44. That supports a large change's direction, and not its size. The other quantities are unchecked. Measured with Gd alone, in other stacks: about −0.35 V from a cap of unknown dose, though +0.11 V without the gate's silicon overlayer (Caraveo-Frescas et al., Applied Physics Letters, 2012). No measured shift was compared for Tm.", "limits": "There is no silicon channel, gate metal or fixed charge, and the layer was put at the interface by hand. The potentials have no explicit long-range electrostatics. PET-MAD's energies favour large dipoles more than r²SCAN's do, so it probably exaggerates differences between layers. The slab's free faces can set its gap. The melt's height is fixed by an assumed volume for each oxide, which the added thickness mostly repeats.", "note": "This is one small glass. Its step scatters from glass to glass by 0.6 to 1.2 V, depending on the layer, so only the mean of many is a prediction. A state's shares are of its weight inside VASP's PAW spheres, and another division would give other shares.", "caution": "Some of these results are doubtful; see the notes after them.", "zero_of_the_shifts": "The blank only adds HfO₂ to HfO₂, which should shift nothing, yet its vacuum step lies 0.26 ± 0.05 V from that of the stack with no layer, for an unknown cause. So the zero of these shifts is unsure by about that much, and those from the blank were mostly more negative than the measured ones.", "threshold_shift_of_all_cells_V": {"mean": -0.281, "standard_error": 0.082, "cells": 128, "mean_from_the_stack_with_no_layer": -0.016}, "r2SCAN": {"vacuum_step_hafnia_less_silica_eV": -1.236, "slab_gap_eV": 4.48, "highest_filled_state_shares": {"O": 0.94, "Si": 0.0, "Hf": 0.05, "Tm": 0.0, "Gd": 0.0}, "lowest_empty_state_shares": {"O": 0.14, "Si": 0.0, "Hf": 0.85, "Tm": 0.0, "Gd": 0.01}, "threshold_shift_V": -0.054, "largest_force_left_eV_per_angstrom": 0.165, "dopants": {"Gd": {"effective_coordination_number": 5.56, "oxygen_bond_angstrom": 2.336, "share_of_its_oxygens_on_Si": 0.48, "share_of_its_oxygens_on_Hf": 0.71}, "Tm": {"effective_coordination_number": 4.45, "oxygen_bond_angstrom": 2.171, "share_of_its_oxygens_on_Si": 0.67, "share_of_its_oxygens_on_Hf": 0.33}}, "Si_O_Si_bridges": 40, "oxygens_on_one_Si": 16, "O_O_bonds": 0}, "structure_from_the_learned_potentials": {"cell_angstrom": [10.5, 10.5, 29.0], "elements": "O O O Si O Si Si Si Si O O O Si O O Si O O Si O Si O O Si O Si O Si O Si O O O O O Si O O Si O Si O O O O O O Si O O O O O O O Si O Si Si Si Si O Si O O O O O Si O O O O Hf O Hf Hf O O O O O O O O O Hf Hf O O O Hf O Hf O O O O Hf O Hf O O O Hf O Hf Hf O O O O Hf Hf Hf O Hf Hf O Hf O O O Hf Hf Hf O O O Hf O Hf O O O O O O O O Hf O O O O O O O O Tm Gd Tm Gd O Gd Gd O O O O Tm O O Tm", "tags": "10100111100101111100001100001000111111010101001000010001111010110101010022122122122221112121112222212211211121221221111211112212122111212111122211111111111111111111", "positions_angstrom": [[2.74, 5.108, 10.385], [8.64, 5.703, 7.725], [2.204, 9.791, 9.366], [5.654, 4.928, 6.915], [6.681, 10.021, 9.024], [6.026, 0.998, 9.346], [10.242, 6.398, 13.468], [3.626, 6.256, 11.016], [1.504, 4.738, 9.416], [6.353, 4.644, 8.361], [8.553, 8.902, 7.606], [9.914, 6.237, 15.082], [1.719, 0.686, 8.706], [7.486, 0.821, 12.375], [5.069, 6.429, 10.277], [8.067, 1.982, 11.362], [4.89, 0.857, 10.472], [9.619, 1.776, 11.078], [2.967, 1.622, 6.137], [2.766, 3.223, 5.826], [8.082, 9.222, 9.104], [2.188, 3.916, 8.194], [7.341, 7.746, 9.592], [0.599, 2.456, 11.079], [8.873, 7.211, 5.578], [7.969, 4.474, 8.572], [9.904, 9.843, 5.566], [2.728, 4.519, 6.779], [6.792, 5.668, 12.161], [0.227, 0.651, 6.107], [0.451, 7.987, 6.947], [4.494, 1.259, 5.643], [5.382, 4.065, 13.851], [9.02, 9.607, 10.324], [8.292, 4.685, 10.131], [3.089, 8.474, 9.395], [1.478, 1.571, 10.03], [5.789, 10.301, 13.895], [8.563, 2.838, 6.184], [7.846, 3.304, 12.255], [8.208, 5.837, 6.154], [7.212, 1.934, 10.009], [2.876, 1.287, 7.731], [7.038, 1.514, 15.302], [8.455, 3.114, 7.798], [5.592, 3.574, 6.05], [1.318, 6.253, 13.29], [9.53, 8.482, 6.393], [0.432, 0.506, 7.722], [6.58, 5.996, 6.107], [1.726, 0.815, 5.444], [2.865, 7.705, 10.843], [4.114, 5.325, 7.041], [0.811, 6.047, 8.733], [7.326, 1.817, 5.768], [5.522, 5.487, 13.172], [0.848, 0.396, 14.919], [2.251, 10.048, 14.883], [5.836, 7.868, 10.177], [1.43, 6.865, 7.481], [7.232, 0.563, 14.012], [1.761, 5.754, 6.33], [8.1, 4.81, 11.736], [0.464, 3.888, 10.28], [8.563, 4.352, 5.498], [4.004, 5.865, 12.545], [5.712, 1.647, 7.882], [4.674, 8.757, 9.41], [5.797, 2.002, 6.311], [6.051, 8.594, 11.646], [2.737, 7.598, 8.112], [9.898, 2.016, 5.803], [8.221, 3.019, 21.742], [9.695, 10.018, 23.127], [1.684, 2.833, 17.818], [9.697, 3.018, 23.127], [1.858, 8.268, 22.024], [6.705, 6.685, 18.048], [0.491, 4.766, 23.494], [2.971, 6.518, 21.739], [8.452, 10.021, 14.182], [5.692, 6.52, 21.545], [8.55, 1.269, 23.555], [3.298, 4.768, 23.553], [8.219, 6.521, 21.743], [1.248, 4.78, 19.812], [5.659, 3.044, 19.363], [2.989, 8.319, 17.911], [0.49, 8.269, 23.497], [7.633, 8.081, 16.105], [5.691, 10.018, 21.546], [5.707, 10.179, 19.483], [9.763, 3.21, 15.528], [0.489, 6.626, 19.316], [0.444, 3.017, 21.539], [5.739, 1.268, 23.502], [2.973, 3.018, 21.738], [8.55, 8.27, 23.556], [4.445, 3.017, 23.129], [3.31, 0.386, 15.852], [7.108, 1.269, 22.031], [3.297, 1.269, 23.552], [2.075, 6.45, 17.76], [1.828, 8.511, 15.46], [7.11, 4.769, 22.029], [6.918, 10.081, 17.811], [5.48, 6.296, 19.533], [0.262, 9.98, 19.315], [0.442, 10.017, 21.54], [4.154, 2.72, 17.213], [0.442, 6.519, 21.54], [8.551, 4.771, 23.554], [6.155, 6.663, 16.087], [7.106, 8.27, 22.032], [1.86, 4.766, 22.024], [9.692, 1.2, 19.248], [9.215, 4.854, 16.486], [2.986, 1.19, 18.106], [9.471, 3.65, 18.168], [4.442, 10.018, 23.13], [1.666, 8.231, 19.764], [6.895, 1.292, 19.899], [7.32, 4.972, 15.918], [2.965, 4.468, 17.412], [1.859, 1.269, 22.023], [9.695, 6.519, 23.126], [9.633, 8.282, 19.64], [5.739, 4.768, 23.499], [9.687, 7.917, 13.191], [4.442, 6.517, 23.129], [5.694, 3.017, 21.545], [8.141, 8.236, 18.207], [9.582, 6.507, 17.838], [6.879, 8.428, 19.899], [3.297, 8.268, 23.551], [2.962, 9.876, 13.437], [0.49, 1.269, 23.494], [4.293, 4.697, 19.11], [6.769, 4.704, 19.986], [9.542, 9.668, 17.451], [0.369, 2.913, 19.383], [2.97, 10.018, 21.739], [8.219, 10.019, 21.742], [5.738, 8.268, 23.504], [1.746, 9.993, 17.924], [4.266, 7.865, 19.325], [2.156, 4.422, 15.534], [4.368, 1.43, 19.568], [4.564, 5.279, 16.385], [5.769, 3.389, 15.826], [2.854, 6.431, 14.723], [8.221, 9.007, 12.161], [8.347, 1.468, 17.567], [9.393, 5.421, 12.468], [5.384, 9.936, 16.1], [9.897, 8.832, 15.383], [1.109, 2.612, 12.584], [4.454, 7.965, 16.369], [1.672, 1.224, 19.852], [5.56, 6.764, 14.172], [1.035, 2.635, 14.668], [6.742, 2.854, 17.713], [4.301, 10.039, 18.012], [4.555, 10.104, 12.128]]}, "structure_after_r2SCAN": {"cell_angstrom": [10.5, 10.5, 29.0], "elements": "O O O Si O Si Si Si Si O O O Si O O Si O O Si O Si O O Si O Si O Si O Si O O O O O Si O O Si O Si O O O O O O Si O O O O O O O Si O Si Si Si Si O Si O O O O O Si O O O O Hf O Hf Hf O O O O O O O O O Hf Hf O O O Hf O Hf O O O O Hf O Hf O O O Hf O Hf Hf O O O O Hf Hf Hf O Hf Hf O Hf O O O Hf Hf Hf O O O Hf O Hf O O O O O O O O Hf O O O O O O O O Tm Gd Tm Gd O Gd Gd O O O O Tm O O Tm", "tags": "10100111100101111100001100001000111111010101001000010001111010110101010022122122122221112121112222212211211121221221111211112212122111212111122211111111111111111111", "positions_angstrom": [[2.743, 5.142, 10.364], [8.64, 5.703, 7.725], [2.207, 9.796, 9.376], [5.654, 4.928, 6.915], [6.681, 10.021, 9.024], [6.034, 1.006, 9.338], [10.307, 6.412, 13.394], [3.65, 6.271, 10.978], [1.508, 4.742, 9.415], [6.353, 4.644, 8.361], [8.553, 8.902, 7.606], [9.976, 6.257, 15.006], [1.719, 0.686, 8.706], [7.6, 0.799, 12.33], [5.072, 6.426, 10.198], [8.107, 1.988, 11.329], [4.866, 0.863, 10.423], [9.659, 1.805, 11.055], [2.967, 1.622, 6.137], [2.766, 3.223, 5.826], [8.082, 9.222, 9.104], [2.188, 3.916, 8.194], [7.355, 7.752, 9.602], [0.643, 2.454, 11.078], [8.873, 7.211, 5.578], [7.969, 4.474, 8.572], [9.904, 9.843, 5.566], [2.728, 4.519, 6.779], [6.852, 5.702, 12.106], [0.227, 0.651, 6.107], [0.451, 7.987, 6.947], [4.494, 1.259, 5.643], [5.415, 4.074, 13.764], [9.032, 9.612, 10.308], [8.334, 4.678, 10.114], [3.099, 8.488, 9.366], [1.503, 1.576, 10.017], [5.632, 10.47, 13.676], [8.563, 2.838, 6.184], [7.863, 3.307, 12.226], [8.208, 5.837, 6.154], [7.227, 1.932, 9.993], [2.876, 1.287, 7.731], [6.968, 1.481, 15.218], [8.455, 3.114, 7.798], [5.592, 3.574, 6.05], [1.385, 6.339, 13.204], [9.53, 8.482, 6.393], [0.432, 0.506, 7.722], [6.58, 5.996, 6.107], [1.726, 0.815, 5.444], [2.924, 7.75, 10.84], [4.114, 5.325, 7.041], [0.811, 6.047, 8.733], [7.326, 1.817, 5.768], [5.57, 5.499, 13.1], [0.714, 0.22, 14.768], [2.167, 9.982, 14.86], [5.829, 7.868, 10.129], [1.43, 6.865, 7.481], [7.144, 0.56, 13.901], [1.761, 5.754, 6.33], [8.152, 4.808, 11.715], [0.497, 3.894, 10.307], [8.563, 4.352, 5.498], [4.055, 5.873, 12.486], [5.712, 1.647, 7.882], [4.684, 8.763, 9.343], [5.797, 2.002, 6.311], [5.986, 8.58, 11.603], [2.737, 7.598, 8.112], [9.898, 2.016, 5.803], [8.226, 2.967, 21.543], [9.7, 9.966, 22.928], [1.646, 2.78, 17.597], [9.702, 2.966, 22.928], [1.862, 8.216, 21.824], [6.7, 6.608, 17.96], [0.496, 4.714, 23.295], [2.976, 6.466, 21.54], [8.181, 9.846, 14.172], [5.696, 6.468, 21.346], [8.554, 1.218, 23.356], [3.303, 4.716, 23.354], [8.224, 6.469, 21.544], [1.276, 4.714, 19.61], [5.555, 2.983, 19.195], [2.933, 8.321, 17.748], [0.495, 8.217, 23.298], [7.717, 7.924, 16.049], [5.695, 9.966, 21.347], [5.582, 10.003, 19.282], [9.876, 3.319, 15.27], [0.517, 6.574, 19.157], [0.449, 2.966, 21.34], [5.744, 1.216, 23.303], [2.978, 2.966, 21.539], [8.555, 8.218, 23.356], [4.449, 2.965, 22.93], [3.144, 0.544, 15.706], [7.113, 1.218, 21.832], [3.302, 1.217, 23.353], [2.102, 6.413, 17.636], [1.89, 8.49, 15.601], [7.114, 4.717, 21.83], [6.771, 9.915, 17.629], [5.418, 6.237, 19.382], [0.225, 9.928, 19.187], [0.446, 9.965, 21.341], [4.178, 2.717, 17.256], [0.447, 6.467, 21.341], [8.556, 4.719, 23.355], [6.19, 6.6, 16.017], [7.111, 8.218, 21.833], [1.865, 4.715, 21.824], [9.704, 1.173, 19.236], [9.232, 4.809, 16.321], [2.942, 1.166, 17.993], [9.485, 3.594, 17.982], [4.446, 9.966, 22.931], [1.695, 8.19, 19.589], [6.875, 1.181, 19.664], [7.337, 4.926, 15.762], [2.944, 4.439, 17.332], [1.864, 1.217, 21.824], [9.7, 6.467, 22.927], [9.672, 8.189, 19.525], [5.744, 4.716, 23.3], [9.702, 7.914, 13.107], [4.447, 6.465, 22.93], [5.699, 2.966, 21.346], [8.155, 8.109, 18.127], [9.596, 6.439, 17.722], [6.916, 8.378, 19.757], [3.302, 8.216, 23.352], [2.967, 9.636, 13.494], [0.495, 1.217, 23.295], [4.206, 4.668, 19.052], [6.698, 4.659, 19.811], [9.45, 9.652, 17.448], [0.357, 2.875, 19.192], [2.974, 9.967, 21.54], [8.224, 9.967, 21.544], [5.743, 8.216, 23.305], [1.682, 9.981, 17.802], [4.366, 7.968, 19.135], [2.261, 4.396, 15.434], [4.354, 1.296, 19.444], [4.606, 5.24, 16.373], [5.766, 3.358, 15.742], [2.944, 6.452, 14.676], [8.17, 8.935, 12.102], [8.151, 1.296, 17.717], [9.456, 5.408, 12.426], [5.285, 9.905, 15.874], [9.805, 8.778, 15.321], [1.225, 2.539, 12.56], [4.462, 7.9, 16.254], [1.679, 1.222, 19.685], [5.587, 6.768, 14.111], [1.154, 2.556, 14.658], [6.724, 2.913, 17.622], [4.188, 10.032, 17.772], [4.399, 10.027, 11.985]]}, "notes_on_the_results": {"known_limit": "Where our DFT code holds a lanthanide's 4f shell in the core, it uses pslibrary's PAW files with an added f projector. That projector was set by agreement with VASP, so a repeat in VASP isn't wholly independent. "}, "run_times": ["melt and quench of 2 cells with the learned potential PET-MAD, 64 runs (164 atoms): 3,252 to 5,712 s each on 4 vCPUs (AMD EPYC, Intel Xeon).", "r²SCAN relaxation in VASP, 128 runs (164 atoms): 1,380 to 11,804 s each on 16 vCPUs (AMD EPYC, Intel Xeon).", "HSE06 single point in VASP, 4 runs (164 atoms): 1,364 to 2,276 s each on 16 vCPUs (AMD EPYC)."]}